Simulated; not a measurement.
{"formula": "C14H10CuN4O6S2", "space_group": "P-1", "property": "Bader charges", "method": {"name": "r²SCAN+rVV10, with Bader's analysis of the density", "program": "our DFT code", "known_error": "In our tests on over 100 crystals, our DFT code's and VASP's mean charges of an element differed by 0.01 e in the median, and by about 0.3 e at most, in perchlorates, where our DFT code's match a calculation with all the electrons."}, "notes": ["Sites are numbered by element in the order of the structure's list, and are given only where an element's atoms differ by 0.05 e or more.", "A Bader charge is not an oxidation state: in a salt it's usually smaller, and in an alloy it also counts how the atoms share the space.", "Our own script averages the atoms' charges, and gives any maximum of the density on a bond between two like atoms of a non-metal or metalloid to those atoms.", "The remaining notes are on the crystal's structure and ground state.", "r²SCAN binds monovalent Cu in oxides too weakly against divalent Cu and the metal, by about 0.1 eV for each Cu atom in our test against measurement. So it makes Cu₂O unstable against CuO and Cu, though the real one is stable.", "Without a U, the gap in r²SCAN+rVV10 of a compound with moments on an open d shell can be several times too narrow.", "r²SCAN+rVV10 can choose the wrong magnetic order, or give one to a crystal that really has none."], "values": {"mean_charges_e": {"Cu": 1.26, "C": 0.27, "O": -1.23, "N": -0.57, "H": 0.31, "S": 0.74}, "charges_of_unlike_sites_e": {"C1": 1.73, "C2": -0.25, "C3": 1.72, "C4": -0.01, "C5": 0.03, "C6": 0.44, "C7": 0.03, "C8": 0.0, "C9": -0.02, "C10": -0.01, "C11": -0.27, "C12": 0.45, "C13": -0.01, "C14": -0.01, "O1": -1.26, "O2": -1.2, "O3": -1.22, "O4": -1.24, "O5": -1.22, "O6": -1.26, "N1": -0.52, "N2": -0.59, "N3": -0.57, "N4": -0.6, "H1": 0.63, "H2": 0.14, "H3": 0.65, "H4": 0.64, "H5": 0.65, "H6": 0.07, "H7": 0.1, "H8": 0.09, "H9": 0.08, "H10": 0.07, "S1": 0.71, "S2": 0.78}, "mean_basin_volumes_Å3": {"Cu": 10.2, "C": 9.4, "O": 16.1, "N": 13.7, "H": 4.8, "S": 21.9}}, "structure": {"cell": {"a": 8.873, "b": 9.07, "c": 11.039, "alpha": 88.98, "beta": 70.5, "gamma": 78.76}, "sites": [["Cu", "2i", 0.0727, 0.2172, 0.0269], ["C", "2i", 0.1332, 0.0294, 0.2209], ["C", "2i", 0.1754, 0.8615, 0.3913], ["C", "2i", 0.1771, 0.6977, 0.0691], ["C", "2i", 0.2156, 0.5081, 0.2349], ["C", "2i", 0.2375, 0.9587, 0.2961], ["C", "2i", 0.2649, 0.7948, 0.469], ["C", "2i", 0.2721, 0.61, 0.1443], ["C", "2i", 0.3153, 0.4279, 0.2998], ["C", "2i", 0.3926, 0.9837, 0.2781], ["C", "2i", 0.4214, 0.8215, 0.4494], ["C", "2i", 0.4319, 0.6302, 0.1194], ["C", "2i", 0.4671, 0.453, 0.8184], ["C", "2i", 0.4843, 0.9147, 0.3532], ["C", "2i", 0.4742, 0.4449, 0.2735], ["O", "2i", 0.006, 0.001, 0.7491], ["O", "2i", 0.0349, 0.6757, 0.085], ["O", "2i", 0.0646, 0.6396, 0.8268], ["O", "2i", 0.1711, 0.0466, 0.8985], ["O", "2i", 0.1927, 0.1153, 0.1334], ["O", "2i", 0.2479, 0.7864, 0.9927], ["N", "2i", 0.0422, 0.6993, 0.5549], ["N", "2i", 0.1827, 0.7061, 0.5599], ["N", "2i", 0.2917, 0.3255, 0.9447], ["N", "2i", 0.3124, 0.4239, 0.8593], ["H", "2i", 0.1165, 0.6755, 0.7421], ["H", "2i", 0.0938, 0.4878, 0.2537], ["H", "2i", 0.1053, 0.0307, 0.8446], ["H", "2i", 0.1448, 0.555, 0.8415], ["H", "2i", 0.1951, 0.9489, 0.9364], ["H", "2i", 0.2653, 0.3496, 0.3698], ["H", "2i", 0.4437, 0.0573, 0.2037], ["H", "2i", 0.3936, 0.0654, 0.666], ["H", "2i", 0.446, 0.6181, 0.6795], ["H", "2i", 0.4914, 0.7689, 0.508], ["S", "2i", 0.0056, 0.1969, 0.5613], ["S", "2i", 0.4601, 0.2569, 0.9843]], "relaxed_in": "r²SCAN+rVV10", "starting_structure": "a measured one from the Crystallography Open Database"}, "ground_state": {"method": "r²SCAN+rVV10", "program": "our DFT code", "energy_above_hull_meV_per_atom": 263, "magnetic_order": "antiferromagnetic"}, "notes_on_the_results": {"notes": ["The basins leave out 6% of the cell, where the density is under 0.001 electrons per bohr³.", "The remaining notes are on the crystal's structure and ground state.", "Its volume ends 7% smaller than in the measured structure from which it began. The calculation leaves out thermal and zero-point expansion."]}, "run_times": {"this_property": ["Our DFT code, r²SCAN+rVV10 single point with Bader charges (74 atoms, 48 k-points, spin-polarised): 5.2 min on 16 vCPUs (AMD EPYC)."]}}